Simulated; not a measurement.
{"formula": "LaBiCu2O2S2", "space_group": "P4mm", "property": "self-trapping of a carrier as a small polaron", "of": {"carrier": "hole"}, "method": {"name": "r²SCAN supercell at one k-point, searched from several distortions in PBEsol, with the carrier's self-interaction avoided by taking its energy from an orbital of the distorted, neutral cell and its forces from a run with a twentieth of it", "program": "VASP 6.6.1, with our DFT code for the permittivities", "known_error": "In 34 cases in oxides and halides, of which only three were free holes, it agreed with measurement on whether a carrier traps itself."}, "notes": ["Only a few of the crystal's bonds and sites were distorted, so a trap elsewhere isn't ruled out.", "The values leave out spin–orbit coupling.", "The remaining notes are on the crystal's structure and ground state.", "r²SCAN binds monovalent Cu in oxides too weakly against divalent Cu and the metal, by about 0.1 eV for each Cu atom in our test against measurement. So it makes Cu₂O unstable against CuO and Cu, though the real one is stable.", "The ground state's two gaps alone don't show whether spin–orbit coupling has inverted the bands.", "r²SCAN puts Cu's and Ag's filled d levels too high, so such a compound's gap is typically 0.6 to 1.1 eV too narrow, and can close.", "With spin–orbit coupling a gap in r²SCAN is usually too narrow, unless the bands are inverted, so it needn't be nearer the real one than the gap without."], "values": {"trapping_energy_eV": 0.0}, "structure": {"cell": {"a": 3.924, "c": 8.579}, "sites": [["La", "1a", 0, 0, 0], ["Bi", "1b", 0.5, 0.5, 0.2965], ["Cu", "2c", 0.5, 0, 0.6567], ["O", "2c", 0.5, 0, 0.1614], ["S", "1a", 0, 0, 0.5071], ["S", "1b", 0.5, 0.5, 0.8286]], "relaxed_in": "r²SCAN", "starting_structure": "a calculated one from the Open Quantum Materials Database"}, "ground_state": {"method": "r²SCAN", "program": "our DFT code", "energy_above_hull_meV_per_atom": 2, "magnetic_order": "none"}, "notes_on_the_results": {"notes": ["The supercell has 64 atoms, and its images lie 11.1 Å apart. In that cell, at one mean-value k-point, away from Γ, VASP relaxed eight starting distortions with PBEsol, in which none bound the hole, and then the likeliest of them with r²SCAN. In r²SCAN, at that k-point, the undistorted cell's highest filled orbital is 64% on Cu and 31% on S, counting only what lies within spheres about the atoms.", "No self-trapped hole was found. From the likeliest starting structure it spread too far to count as localised in both functionals, even when the forces that it exerts on the atoms were artificially increased. So the trapping energy is given as 0. A large polaron, wider than the cell, isn't ruled out.", "A starting distortion around a single atom was calculated for Cu, S, O and Bi, and for no other element."]}, "run_times": {"this_property": ["Our DFT code, r²SCAN single point, 2 runs (8 atoms): 11 s (64 k-points) and 16 s (294 k-points) on 4 vCPUs (Intel Xeon).", "Our DFT code, r²SCAN DFPT Γ-point phonons, permittivity and Born charges with their ground state (8 atoms, 294 k-points, further k-points of its own for the field's response): 53 s on 16 vCPUs (AMD EPYC)."]}}